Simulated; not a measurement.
{"formula": "Ba4Ge3S9Cl2", "space_group": "P6_3", "property": "the gap in a hybrid made for molecules, with unscreened exchange at long range", "method": {"name": "a long-range corrected hybrid, starting from the crystal as relaxed in r²SCAN+rVV10", "program": "dft", "settings": {"hybrid": "LC-wPBE"}, "run_in": "LC-ωPBE", "as_run": ["The DFT code calculated the crystal as relaxed in r²SCAN+rVV10, with no atom moved, in LC-ωPBE, which has no exact exchange at short range and 100% at long range, on PBE."], "in_general": "CAM-B3LYP (Yanai et al., 2004) and LC-ωPBE (Vydrov and Scuseria, 2006) lack a crystal's screening. Spin–orbit coupling and zero-point motion are left out. Allowing for those, in our tests CAM-B3LYP's gaps were 1 to 3 eV too wide in semiconductors and main-group oxides, and LC-ωPBE's 4 to 5, reaching 5 and 7 with partly filled d shells. CAM-B3LYP was within about 1 eV in alkali halides and alkaline-earth fluorides. The DFT code gives the levels and the moments. Our own scripts find the band edges, taking levels between the k-mesh's points from a like hybrid of shorter range."}, "notes": ["The DFT code calculated the crystal as relaxed in r²SCAN+rVV10, with no atom moved, in LC-ωPBE, which has no exact exchange at short range and 100% at long range, on PBE."], "structure": {"cell": {"a": 9.787, "c": 12.058}, "sites": [["Ba", "2b", "1/3", "2/3", 0], ["Ba", "6c", 0.076, 0.3294, 0.6836], ["Ge", "6c", 0.1154, 0.4459, 0.3524], ["S", "6c", 0.0707, 0.7535, 0.9393], ["S", "6c", 0.0863, 0.4241, 0.1738], ["S", "6c", 0.1147, 0.6635, 0.4164], ["Cl", "2a", 0, 0, 0.2196], ["Cl", "2b", "1/3", "2/3", 0.7411]], "relaxed_in": "r²SCAN+rVV10", "starting_structure": "a measured one from the Crystallography Open Database"}, "values": {"band_gap_by_LC-ωPBE_in_eV": 8.94}, "notes_on_the_results": {"notes": ["Band gap (LC-ωPBE): 8.94 eV, direct, at Γ. The valence bands are as high at M, to within 0.01 eV. r²SCAN+rVV10's own gap is 3.05 eV, and its least direct gap is 3.10 eV."]}, "run_times": {"this_calculation": ["LC-ωPBE single point (36 atoms, 2×2×2 k-mesh): 2.0 min on 32 vCPUs (Intel Xeon).", "The DFT code, double-range-separated hybrid single point with band energies (36 atoms, 2×2×2 k-mesh, bands at 2 k-points): 3.2 min on 32 vCPUs (Intel Xeon).", "Together these used 2.8 vCPU-hours."]}}